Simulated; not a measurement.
{"formula": "U3Rh4Sn13", "space_group": "Pm-3n", "property": "relaxed structure and formation energy", "method": {"name": "r²SCAN", "program": "dft", "known_error": "On compounds of Pa to Cm in our tests, with or without rVV10, it missed over 50 measured formation enthalpies by 0.07 to 0.08 eV per atom and 147 volumes by 2.2% on average. Its competing phases and elements may have used any of our builds. Put on one zero, their energies agreed within 0.13 meV per atom in nine of ten, but about one magnetic run in fifty ended in another state."}, "notes": ["A learned potential took the relaxation's first steps, and DFT finished it. No distortion of lower symmetry was looked for, except any that an order of spins or orbitals brings, so the crystal may be unstable against one.", "The values with spin–orbit coupling rest on a further run, with no atom moved and the spins started along c. All the others leave it out. With Pa to Cm we haven't tested the coupling's effect on the formation energy against measurement, and it can differ much between functionals and between programs.", "The hull is built from a list of measured and predicted phases of these elements, in the same method. Most of those were relaxed by a learned potential and then loosely by DFT, which in a few left the potential's cell as it was.", "In our tests the cohesive energies of 22 transition metals missed by 0.4 eV per atom on average, and a compound carries its elements' errors in proportion.", "In our tests the cohesive energies of Th to Cm missed by up to 1 eV per atom.", "The states at the Fermi level are averaged over about 0.1 eV.", "A label such as Sn1 counts that element's sites, in the structure's order.", "The formation energy is relative to α-U, fcc Rh and grey Sn.", "Our list of phases has no other structure of this formula, so none was compared.", "r²SCAN puts grey tin, the reference for Sn, about 0.1 eV per atom too far below white tin, the metal (against the real difference in Mehl et al., arXiv:2010.07168). So a metal's formation energy can be about 0.1 eV too high for each Sn atom, as our fit to measured intermetallics also finds, with a wide scatter. That changes its energy above the hull only where elemental Sn is a competing phase.", "A partly filled 5f shell has several states in r²SCAN, and a calculation can end in one that is up to 0.1 eV per atom above the lowest, with another gap and another ranking of the magnetic orders. In our tests, r²SCAN's volumes for metals with moments on uranium ran from 4% too small to 7% too large.", "The moments on uranium are the spins alone, without the orbital moment, which opposes the spin and is usually as large or larger. The real moments on uranium, and their order, may be quite different, and in many such metals they vanish.", "Uranium has no stable isotope, so this crystal is radioactive.", "DFT can miss strong correlation in the 5f bands of uranium, so the real states at the Fermi level may be quite different.", "r²SCAN can give a metal moments that are too large, or that the real one lacks, and can choose the wrong order."], "caution": "Some of these results are doubtful; see the notes after them.", "structure": {"cell": {"a": 9.707}, "sites": [["U", "6c", 0.25, 0, 0.5], ["Rh", "8e", 0.25, 0.25, 0.25], ["Sn", "2a", 0, 0, 0], ["Sn", "24k", 0, 0.1532, 0.3096]], "relaxed_in": "r²SCAN", "before_relaxation": {"source": "a calculated one from the Materials Project", "space_group": "Pm-3n", "cell": {"a": 9.737}, "sites": [["U", "6c", 0.25, 0, 0.5], ["Rh", "8e", 0.25, 0.25, 0.25], ["Sn", "2a", 0, 0, 0], ["Sn", "24k", 0, 0.1517, 0.311]]}}, "values": {"formation_energy_eV_per_atom": -0.376, "energy_above_hull_meV_per_atom": 15, "cohesive_energy_eV_per_atom": 4.4, "band_gap_eV": 0.0, "states_at_fermi_level_per_eV_per_atom": 0.42, "unenhanced_sommerfeld_coefficient_mJ_per_K2_per_mol_of_atoms": 1.0, "density_g_per_cm3": 9.69, "volume_Å3_per_atom": 22.87, "magnetic_order": "antiferromagnetic", "kind_of_order_is_decided_in_this_method": false, "net_moment_μB_per_formula_unit": 0.0, "formation_energy_with_spin_orbit_eV_per_atom": -0.363, "band_gap_with_spin_orbit_eV": 0.0, "states_at_fermi_level_with_spin_orbit_per_eV_per_atom": 0.47, "dimensions_of_bonding": 3, "is_polar": false, "nearest_neighbours_Å": {"Rh–Sn": 2.67, "Sn–Sn": 2.97, "U–Sn": 3.39}, "neighbours": {"U": "12 Sn (8 at 3.39 and 4 at 3.42 Å) and 4 Rh at 3.43 Å", "Rh": "6 Sn at 2.67 Å and 3 U at 3.43 Å", "Sn1": "12 Sn at 3.35 Å [icosahedron]", "Sn2": "2 Rh at 2.67 Å (131° apart), 4 Sn (1 at 2.97, 2 at 3.22 and 1 at 3.35 Å) and 3 U (2 at 3.39 and 1 at 3.42 Å)"}, "lowest_mixture_of_other_formulas": [{"formula": "USn3", "space_group": "Pm-3m", "share_of_atoms": 0.371, "formation_energy_eV_per_atom": -0.253, "structure_is_from": "the Materials Project"}, {"formula": "RhSn2", "space_group": "Fm-3m", "share_of_atoms": 0.343, "formation_energy_eV_per_atom": -0.407, "structure_is_by_analogy": true}, {"formula": "U2Rh3Sn5", "space_group": "Cmc2_1", "share_of_atoms": 0.286, "formation_energy_eV_per_atom": -0.549, "structure_is_from": "Alexandria"}], "energy_above_that_mixture_meV_per_atom": 15}, "notes_on_the_results": {"notes": ["The relaxed crystal is itself among the listed phases, one from the Materials Project, and the Materials Project or the COD lists a sample in its space group.", "Relaxing the crystal in its magnetic order failed or led to another order, so its structure is not its own minimum.", "Its orders lie further apart than couplings of spins could put them, mostly by their fillings of the 5f orbitals, so the order is in doubt."]}, "run_times": {"relaxation_and_ground_state": ["The learned potential PET-OMat, first guess at the structure, which DFT may not use (40 atoms): 10 s on 4 vCPUs (AMD EPYC).", "r²SCAN single point, 4 runs (40 atoms, spin-polarised): from 85 s (3×3×3 k-mesh) to 5.3 min (54 k-points, light settings) on 16 vCPUs (Intel Xeon), summing to 11 min.", "r²SCAN single point, 5 runs (spin-polarised, light settings): from 22 min (40 atoms, 54 k-points) to 2.1 h (80 atoms, 32 k-points) on 32 vCPUs (Intel Xeon), summing to 4.2 h.", "r²SCAN relaxation, 2 runs (40 atoms, spin-polarised): 6.0 min (5×5×5 k-mesh, 2 steps) and 13 min (54 k-points, 6 steps) on 16 vCPUs (Intel Xeon).", "r²SCAN single point, 3 runs: from 10 s (40 atoms, 54 k-points, light settings) to 16 min (80 atoms, 4×4×4 k-mesh, spin-polarised) on 16 vCPUs, summing to 23 min.", "r²SCAN single point, with its SCF unconverged, 2 runs (spin-polarised, light settings): 37 min (40 atoms, 54 k-points) and 67 min (80 atoms, 32 k-points) on 16 vCPUs (Intel Xeon).", "r²SCAN relaxation, with its SCF unconverged (80 atoms, 3×3×3 k-mesh, spin-polarised): 35 min on 16 vCPUs (Intel Xeon).", "r²SCAN relaxation, unfinished (80 atoms, 3×3×3 k-mesh, spin-polarised): 5.0 h on 32 vCPUs (Intel Xeon).", "r²SCAN single point with band energies (80 atoms, 4×4×4 k-mesh, bands at 43 k-points, spin-polarised): 15 min on 16 vCPUs (Intel Xeon).", "r²SCAN single point with density of states (80 atoms, 16 k-points, 128-point k-mesh for the density of states, spin-polarised): 7.1 min on 16 vCPUs (Intel Xeon).", "r²SCAN+SOC single point with density of states (80 atoms, 16 k-points, 128-point k-mesh for the density of states): 77 min on 32 vCPUs (Intel Xeon).", "Together these used 392 vCPU-hours."]}}